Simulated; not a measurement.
{"formula": "CdO", "space_group": "P6_3mc", "property": "second-order optical susceptibility", "method": {"name": "r²SCAN perturbation theory to third order, for the electrons at low frequency with the ions held", "program": "The DFT code, with our own scripts for the figures over directions", "known_error": "The error of these figures isn't known, since our tests against measurement counted no such run."}, "notes": ["The response has local fields but no excitons, and keeps r²SCAN's own gap, which is about 0.2 eV on its k-mesh, though a mesh can miss the band edges.", "The remaining notes are on the crystal's structure and ground state.", "The gap of an oxide of Zn, Cd, In or tetravalent Sn in r²SCAN is often half the real one."], "caution": "Some of these results are doubtful; see the notes after them.", "values": {"powder_d_pm_per_V": null, "largest_d_with_pump_and_harmonic_polarised_alike_pm_per_V": null}, "structure": {"cell": {"a": 3.652, "c": 5.626}, "sites": [["Cd", "2b", "1/3", "2/3", 0], ["O", "2b", "1/3", "2/3", 0.3947]], "relaxed_in": "r²SCAN", "starting_structure": "a calculated one from the Open Quantum Materials Database"}, "ground_state": {"method": "r²SCAN", "program": "dft", "energy_above_hull_meV_per_atom": 78, "magnetic_order": "none"}, "notes_on_the_results": {"notes": ["This run failed a check, so its figures are only in these notes, as calculated, and aren't given as values. In r²SCAN the gap is only 0.18 eV, under our limit of 0.3 eV, below which a response of third order may be far off. In r²SCAN the least direct gap is only 0.18 eV, under our limit of 0.7 eV, below which a response of third order depends strongly on the gap, and may not be converged.", "d = χ⁽²⁾/2 in pm/V, with x along a and z along c: d₃₁ = +422, d₃₃ = −33.4, and symmetry gives the rest.", "Kurtz and Perry's root mean square over orientations, as for a powder, is 410 pm/V. With the pump and its harmonic polarised alike, d reaches 481 pm/V, at θ = 55° from z, at any φ.", "The electrons' refractive index at low frequency is 2.902 for light polarised across c and 2.603 along it. Miller's ratio, the powder's d over the cube of the mean susceptibility of 6.87, is 1.264 pm/V. The run bounds its own numerical error at 0.05 pm/V in an entry of d.", "The remaining notes are on the crystal's structure and ground state.", "The crystal's relaxation began in space group Cmc2_1 with 4 atoms in the primitive cell, and ended within 0.03 Å of the higher symmetry of space group P6_3mc.", "Started from a learned potential's guess instead, DFT relaxes the crystal into another form, with space group P6_3/mmc and 15.32 Å³ per atom, which is 30 meV per atom lower.", "The crystal lies 78 meV per atom above another structure of this formula, a measured one (COD 9006671) in space group Fm-3m."]}, "run_times": {"this_property": ["r²SCAN DFPT Raman tensors and χ⁽²⁾ with their ground state (4 atoms, 196 k-points, 1,152-point k-mesh for the density and further k-points of its own for the field's response): 6.9 min on 16 vCPUs (AMD EPYC)."]}}